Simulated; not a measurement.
{"formula": "SnSb", "space_group": "Cmcm", "property": "orbital make-up of the electronic states", "method": {"name": "r²SCAN+rVV10, with Löwdin's projections of the states", "program": "our DFT code", "known_error": "In our tests on 61 crystals, our DFT code and VASP agreed within 0.05 eV on a centre and 1 point on a share nine times in ten, but another choice of orbitals often changes a share by 10 to 60% of itself, and typically moves a centre by 0.1 eV, or by 0.3 for an early metal's d and 0.7 for a metal's p."}, "notes": ["Our DFT code projects the states on free atoms' orbitals, made orthogonal by Löwdin's method, and our own script averages over energy, so counts and shares are approximate.", "A shell's centre is the mean energy of the middle 80% of its filled states, over all its element's atoms, and its marks are the means around their 10% and 90% points. Its count includes its share of the bonds, so a formally empty shell has one too.", "Energies are from the Fermi level, and states are counted down to −17 eV. A shell may have gaps between its marks, so its centre is a mean and needn't be a level. Weight in a distant band can pull a mark far out, and the centre too.", "Densities of states are of both spins, and are converged to about 5%, except beside narrow peaks and in dips. Those at the Fermi level are averaged over about 0.1 eV, so beside a steep edge they take in its tail.", "The rest of the states lies in shells that aren't named, such as most elements' outer s, or in no orbital, as between the atoms.", "These states are calculated without spin–orbit coupling, which would split Sb 5p and Sn 5p."], "caution": "The crystal's structure or ground state is in some doubt; see the notes after the results.", "structure": {"cell": {"a": 5.98, "b": 6.683, "c": 5.96}, "sites": [["Sn", "4c", 0, 0.0371, 0.25], ["Sb", "4c", 0, 0.4675, 0.25]], "relaxed_in": "r²SCAN+rVV10", "starting_structure": "a calculated one from the Alexandria database"}, "values": {"filled_shells": {"Sn 5s": {"electrons_per_atom": 1.5, "centre_eV": -7.01, "lower_mark_eV": -10.2, "upper_mark_eV": -2.6}, "Sn 5p": {"electrons_per_atom": 2.4, "centre_eV": -3.14, "lower_mark_eV": -8.9, "upper_mark_eV": -0.7}, "Sb 5s": {"electrons_per_atom": 1.7, "centre_eV": -9.2, "lower_mark_eV": -11.4, "upper_mark_eV": -4.0}, "Sb 5p": {"electrons_per_atom": 3.3, "centre_eV": -2.96, "lower_mark_eV": -7.5, "upper_mark_eV": -0.7}}, "states_at_the_fermi_level_per_eV_per_atom": 0.35, "mean_states_per_eV_per_atom_in_ranges_from_the_fermi_level": {"−1.5 to 0 eV": 0.54, "−0.3 to 0 eV": 0.35, "0 to 0.3 eV": 0.32, "0 to 1.5 eV": 0.34}, "shares_at_the_fermi_level_percent": {"Sb 5p": 47, "Sn 5p": 34, "Sn 5s": 11, "Sb 5s": 5, "the rest": 2}, "states_at_the_fermi_level_per_eV_per_atom_of_its_element": {"Sn 5s": 0.08, "Sn 5p": 0.24, "Sb 5s": 0.037, "Sb 5p": 0.33}}, "ground_state": {"method": "r²SCAN+rVV10", "program": "our DFT code", "energy_above_hull_meV_per_atom": 25, "magnetic_order": "none"}, "notes_on_the_results": {"notes": ["Within 1.5 eV of the Fermi level the density of states, per eV and atom and averaged over about 0.1 eV, is highest (0.72) at −0.75 eV. Within 1.5 eV of the Fermi level it is lowest (0.21) at +1.45 eV.", "The remaining notes are on the crystal's structure and ground state.", "The crystal lies 25 meV per atom above another structure of this formula, one built by analogy with a form of GeAs, in space group C2/m.", "Another structure of this formula, one from the Materials Project in space group Fm-3m, lies 19 meV per atom below the crystal."]}, "run_times": {"this_property": ["Our DFT code, r²SCAN+rVV10 single point with density of states (4 atoms, 384 k-points, 2,475-point k-mesh for the density of states): 12 s on 16 vCPUs (AMD EPYC)."]}}